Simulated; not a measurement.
{"formula": "C11H16N2O6Zn", "space_group": "P1", "property": "effective masses", "method": {"name": "r²SCAN+rVV10 without spin–orbit coupling or phonons, as the bare bands' conductivity masses, averaged over each edge's carriers at 300 K", "program": "The DFT code and BoltzTraP2 26.3.1"}, "notes": ["A carrier's mass is the harmonic mean over directions.", "The distance to the next band is the least at one k-point, among the states within 0.1 eV of the edge.", "Values are capped at 50 mₑ. A heavier mass is only rough, and the interpolation's noise can make it far too light.", "Coordinates of k are in the reciprocal axes of the conventional cell.", "The remaining notes are on the crystal's structure and ground state.", "The gap in r²SCAN+rVV10 is typically 20 to 30% too narrow, by our tests."], "caution": "Some of these results are doubtful; see the notes after them.", "structure": {"cell": {"a": 6.108, "b": 6.914, "c": 8.677, "alpha": 101.89, "beta": 104.39, "gamma": 112.24}, "sites": [["N", "1a", -0.0018, 0.0041, 0], ["N", "1a", 0.3488, 0.6954, 0.3934], ["H", "1a", 0.0405, 0.2438, 0.8786], ["H", "1a", 0.113, 0.57, 0.2154], ["H", "1a", 0.1634, 0.0605, 0.8185], ["H", "1a", 0.1299, 0.6432, 0.5428], ["H", "1a", 0.1507, 0.2295, 0.3344], ["H", "1a", 0.1828, -0.0161, 0.3172], ["H", "1a", 0.3468, 0.2976, 0.1199], ["H", "1a", 0.4494, 0.6494, 0.9764], ["H", "1a", 0.4438, 0.4433, 0.8469], ["H", "1a", 0.4912, 0.8565, 0.8123], ["H", "1a", 0.598, 0.7632, 0.2665], ["H", "1a", 0.6519, 0.1971, 0.4224], ["H", "1a", 0.6343, 0.436, 0.4053], ["H", "1a", 0.8255, 0.3774, 0.1152], ["H", "1a", 0.8781, 0.047, 0.047], ["H", "1a", 0.9843, 0.9833, 0.5288], ["Zn", "1a", 0.8973, 0.6668, 0.9552], ["C", "1a", 0.0028, 0.0694, 0.8477], ["C", "1a", 0.2594, 0.1303, 0.1265], ["C", "1a", 0.2671, 0.1494, 0.307], ["C", "1a", 0.3218, 0.7217, 0.5435], ["C", "1a", 0.414, 0.0128, 0.0811], ["C", "1a", 0.5257, 0.8408, 0.6951], ["C", "1a", 0.5385, 0.2856, 0.4332], ["C", "1a", 0.5675, 0.3587, 0.6169], ["C", "1a", 0.5835, 0.7883, 0.3906], ["C", "1a", 0.7698, 0.9348, 0.6924], ["C", "1a", 0.7973, 0.908, 0.5356], ["O", "1a", 0.2934, 0.8041, 0.0074], ["O", "1a", 0.3779, 0.2915, 0.6587], ["O", "1a", 0.5334, 0.5532, 0.9646], ["O", "1a", 0.6474, 0.1225, 0.1212], ["O", "1a", 0.795, 0.4906, 0.7182], ["O", "1a", 0.9667, 0.4939, 0.1023]], "relaxed_in": "r²SCAN+rVV10", "starting_structure": "a measured one from the Crystallography Open Database"}, "values": {"electron_mass_mₑ": 8.1, "electron_masses_by_direction_mₑ": {"at 7° from a": 3.3, "at 23° from [110]": 19, "at 4° from the normal to the ab plane": "over 50"}, "electron_density_of_states_mass_mₑ": 9.4, "effective_density_of_conduction_states_at_300_K_per_cm3": 7.3e+20, "conduction_bottom_at": "zone-boundary point k = (0.5, −0.5, 0)", "distance_to_the_next_conduction_band_eV": 0.37, "hole_mass_mₑ": 5.7, "hole_masses_by_direction_mₑ": {"at 4° from a": 2.2, "at 18° from b": 21, "at 2° from the normal to the ab plane": "over 50"}, "hole_density_of_states_mass_mₑ": 8.4, "effective_density_of_valence_states_at_300_K_per_cm3": 6.1e+20, "valence_top_at": "zone-boundary point k = (0.5, 0, 0)", "distance_to_the_next_valence_band_eV": 0.1}, "ground_state": {"method": "r²SCAN+rVV10", "program": "dft", "energy_above_hull_meV_per_atom": 128, "magnetic_order": "none"}, "notes_on_the_results": {"notes": ["Electrons, whose edge lies at the zone-boundary point k = (0.5, −0.5, 0): 3.34 mₑ at 7° from a, 19.1 at 23° from [110] and 54 at 4° from the normal to the ab plane, with a harmonic mean of 8.10. Their density-of-states mass, with all bands and valleys, is 9.42 mₑ. At the edge's own wavevector, the next band lies 0.48 eV higher. Among the states within 0.1 eV of the edge, that vertical distance falls to about 0.37 eV.", "Holes, whose edge lies at the zone-boundary point k = (0.5, 0, 0): 2.17 mₑ at 4° from a, 20.6 at 18° from b and 61 at 2° from the normal to the ab plane, with a harmonic mean of 5.69. Their density-of-states mass, with all bands and valleys, is 8.38 mₑ. At the edge's own wavevector, the next band lies 0.22 eV lower. Among the states within 0.1 eV of the edge, that vertical distance falls to about 0.10 eV."], "on_the_method": {"known_error": "We have no test on bands as narrow as its electrons' and holes', whose masses depend strongly on the functional, and whose real carriers often hop as small polarons."}}, "run_times": {"this_property": ["r²SCAN+rVV10 single point with band energies, 4 runs (36 atoms, 40 k-points): from 21 s (bands at 106 k-points) to 45 s (bands at 320 k-points) on 16 vCPUs (AMD EPYC), summing to 2.2 min.", "BoltzTraP2, band interpolation and Boltzmann transport (36 atoms, 6 bands, 353 irreducible k-points): 4 s on 4 vCPUs (Intel Xeon).", "Together these used 36 vCPU-minutes."]}}